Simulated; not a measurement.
{"fragment": "SiCl2(CH3)2", "formula": "SiC2H6Cl2", "face": "Ni(111)", "about": "Part of a network of reactions for the thermal atomic layer deposition of Ni on itself. The slab was cut from the crystal at rev-vdW-DF2's lattice (a = 3.497 Å), and is 6.1 Å thick, with its lowest 50% of atoms held. It's a magnet in rev-vdW-DF2, with up to 0.7 μB on an atom, and the learned potentials that proposed its structures take no spin. In rev-vdW-DF2's tests of this slab with Cl, CO and an adatom, a finer k-mesh than the energies' moved an energy of adsorption by up to 0.01 eV (0.8%), a wider cell (where the site was the same) by 0.007 eV (0.4%), and more held layers by 0.01 eV (0.6%), where the percentages are of those energies' mean size. r²SCAN+rVV10 makes the clean slab a stronger magnet than rev-vdW-DF2 does (0.81 μB an atom against 0.65), and can stand apart on it: counted from CH₄ and H₂, it puts a C atom 0.48 eV higher, against at most 0.13 on the pure metals without spin.", "method": "Plane-wave PAW DFT. rev-vdW-DF2 made the structures and vibrations, from starts that learned potentials proposed, and r²SCAN+rVV10, optB88-vdW and RPBE are single points on those structures. optB88-vdW is close kin to rev-vdW-DF2, so their agreement shows little, and RPBE has no dispersion, so it binds large fragments too weakly. A star marks what is adsorbed. Each fragment is alone in its cell on a clean face, where a film that grows is crowded and rough. Energies are electronic, with no zero-point energy unless they say so. The slab is Ni64, with its lowest 32 atoms held, in a cell of 0.85 nm² by 25 Å, with a dipole correction. Its k-mesh is 2×2 shifted for structures and 3×3 shifted for energies, which are extrapolated from a Gaussian smearing of 0.2 eV. Each energy had a search for lower electronic states. rev-vdW-DF2's also tested for a magnet, and the other methods have spin only where it found one. Free molecules and solids were relaxed in rev-vdW-DF2 too, in cells and meshes of their own, and each method has one cutoff for them and the slab. Atoms count as bonded within 1.22 times the sum of their covalent radii plus 0.1 Å, and hollows of different stacking aren't told apart. Wavenumbers are with the slab held still, so by the reduced mass the stretch of a bond to one of its atoms is too low, by up to about half where that atom is much the lighter.", "search": "The learned potential PET-MAD relaxed 112 starts, which were made by bringing the free molecule down onto the face, so a form that lies behind a barrier isn't among them. It then tried 96 changes to the lowest. Another learned potential relaxed 144 more starts. DFT relaxed 5 of the proposed structures.", "known_errors": ["Against 9 binding energies of H, O and small molecules on Ru, Rh and Ir, derived from measurements, the mean absolute error was 0.33 eV (29% of the mean size) in rev-vdW-DF2, 0.49 (43%) in r²SCAN+rVV10, 0.33 (29%) in optB88-vdW and 0.29 (25%) in RPBE. In rev-vdW-DF2, all of them were too strong. RPBE's error is mostly that of NH₃ and two alkanes, which it binds too weakly or not at all. In rev-vdW-DF2, 7 differences between them of over 0.2 eV (0.61 on average) were 25% off, and 100% had the right sign. So rev-vdW-DF2 missed our pass mark (0.2 eV and 25%, with differences under 50% off and 85% right in sign). Trends between faces are barely tested. No measured case had a halogen, a precursor or a large ligand, or was on Mo or a compound.", "A random 75 early fragments were searched again, about three times as hard and from another seed. In rev-vdW-DF2 that found a state over 0.1 eV lower (3% of a mean formation energy) in 6 of them, by at most 0.8 eV. The larger ones among them had had about 50 to 65 starts on PET-MAD, where later ones have 112."], "adsorption_energy_eV": {"reaction": "SiCl2(CH3)2(g) → SiCl2(CH3)2*", "rev-vdW-DF2": -0.54, "r²SCAN+rVV10": -0.66, "optB88-vdW": -0.65, "RPBE": 0.35, "range": "1.01 eV, 184% of their mean size (0.12 eV without RPBE)", "signs": "differ, but only by RPBE's"}, "formation_energy_eV": {"reaction": "2 CH4(g) + SiH4(g) + 2 HCl(g) → SiCl2(CH3)2* + 4 H2(g)", "rev-vdW-DF2": -1.97, "r²SCAN+rVV10": -2.15, "optB88-vdW": -2.14, "RPBE": -0.66, "range": "1.49 eV, 86% of their mean size (0.18 eV without RPBE)", "signs": "agree"}, "desorption": {"about": "Whole, by detailed balance with an ideal gas, assuming that every collision sticks with no barrier, on 15 sites a nm². It may react sooner. The adsorbate's atoms vibrate harmonically on a rigid slab, with imaginary modes and those under 50 cm⁻¹ raised to that, which understates the entropy of what is loosely bound.", "°C": [200, 300, 400], "rev-vdW-DF2_zero_point_change_on_adsorbing_eV": -0.0, "free_energy_of_adsorption_at_10_Pa_eV": {"rev-vdW-DF2": [0.66, 0.9, 1.14], "r²SCAN+rVV10": [0.54, 0.78, 1.01], "optB88-vdW": [0.55, 0.79, 1.02]}, "log10_rate_constant_per_s": {"rev-vdW-DF2": [10.9, 11.7, 12.3], "r²SCAN+rVV10": [9.6, 10.7, 11.4], "optB88-vdW": [9.7, 10.7, 11.4], "range": [1.3, 1.0, 0.9]}, "unbound_at_this_structure_or_too_weakly_bound_for_a_rate_in": ["RPBE"]}, "in_rev-vdW-DF2": {"bonded": "Cl to 1 Ni", "bonds_to_the_slab_Å": {"Cl10–Ni(s)": [2.48]}, "own_bonds_Å": {"C1–Si5": 1.85, "Si5–C6": 1.85, "Si5–Cl10": 2.13, "Si5–Cl11": 2.07}, "bader_charge_e": 0.0, "bader_charges_e": {"C1": -0.77, "Si5": 2.78, "C6": -0.77, "Cl10": -0.72, "Cl11": -0.75}, "work_function_eV": {"clean": 5.33, "with_it": 4.81}, "d_band_centre_of_the_bonded_atoms_when_clean_eV": -1.46, "moment_of_the_cell_μB": {"clean": 41.45, "with_it": 41.28}, "largest_move_of_a_slab_atom_Å": 0.11, "wavenumbers_cm-1": "27 30 40 48 57 66 149 159 166 169 210 216 224 408 498 670 690 730 792 802 836 1239 1243 1377 1383 1384 1395 2893 2893 2986 2987 3029 3030", "poses_and_their_eV_above_it_on_the_structures_mesh": [["Cl to 1 Ni", 0.0], ["Cl to 1 Ni", 0.04]], "structure_Å": "C1 0.00 0.00 3.55; H2 -0.88 0.64 3.70; H3 -0.03 -0.40 2.52; H4 -0.06 -0.85 4.25; Si5 1.57 0.94 3.84; C6 3.15 0.01 3.55; H7 3.21 -0.84 4.25; H8 4.02 0.66 3.71; H9 3.18 -0.38 2.52; Cl10 1.57 2.65 2.57; Cl11 1.57 1.74 5.74; Ni(s) 1.56 2.32 0.11"}, "run_times": ["a search for a fragment's poses with the learned potential PET-MAD (75 atoms): 566 s on 16 vCPUs (AMD EPYC).", "relaxations with a learned potential, and not DFT (75 atoms): 15 s on one shared H100.", "rev-vdW-DF2 relaxation of a slab, 6 runs (64 to 75 atoms): 78 to 713 s each on 16 vCPUs (AMD EPYC, Intel Xeon).", "rev-vdW-DF2 single point on a slab, with a search for lower electronic states, 3 runs (64 to 75 atoms): 123 to 861 s each on 16 vCPUs (AMD EPYC, Intel Xeon).", "r²SCAN+rVV10 single point on a slab, with a search for lower electronic states, 2 runs (64 to 75 atoms): 859 to 877 s each on 16 vCPUs (AMD EPYC, Intel Xeon).", "optB88-vdW single point on a slab, with a search for lower electronic states, 2 runs (64 to 75 atoms): 463 to 484 s each on 16 vCPUs (AMD EPYC, Intel Xeon).", "RPBE single point on a slab, with a search for lower electronic states, 2 runs (64 to 75 atoms): 187 to 274 s each on 16 vCPUs (Intel Xeon).", "rev-vdW-DF2 force constants of an adsorbate by finite differences in the DFT code, 2 runs (75 atoms): 600 to 739 s each on 16 vCPUs (AMD EPYC)."]}